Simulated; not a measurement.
{"material": "amorphous Sb₂₅Ge₁₃Se₃₇Te₂₅", "nominal_atomic_percent": {"Ge": 13.0, "Sb": 25.0, "Se": 37.0, "Te": 25.0}, "how_its_cells_were_made": "A learned potential (a NEP) cooled 6 melts of about 100 atoms (starting temperature 1200 K) at 0.7 K/ps, under 0.3 GPa, and another, PET-MAD, annealed them. VASP, in r²SCAN+rVV10 without spin, then relaxed each glass's atoms and volume at 0 K. The melts were cooled under a load, which was chosen to bring six trial glasses near their measured densities. So fast a quench leaves more disorder than a real glass has, and the composition may really crystallise or unmix.", "cell": "Number 3 of 6. One cell's values scatter about the glass's.", "atoms_in_the_cell": {"Ge": 13, "Sb": 24, "Se": 36, "Te": 24}, "structure": {"method": "A learned potential's quench, last relaxed in r²SCAN+rVV10 by our DFT code.", "cubic_cell_side_angstrom": 14.75, "positions_angstrom": {"Ge": [[3.49, 13.4, 11.36], [7.87, 13.41, 11.83], [3.98, 7.18, 10.83], [13.05, 6.36, 3.28], [14.55, 10.12, 13.14], [8.54, 13.59, 6.13], [7.54, 11.61, 3.06], [6.78, 10.35, 6.24], [7.56, 8.03, 8.33], [3.2, 11.44, 13.56], [13.59, 4.86, 9.32], [3.71, 6.1, 3.45], [0.93, 7.49, 10.81]], "Sb": [[6.15, 2.4, 10.13], [8.86, 2.4, 14.01], [10.4, 14.62, 2.32], [12.75, 12.52, 10.16], [1.67, 9.79, 4.13], [9.42, 10.97, 9.26], [0.1, 2.1, 11.06], [0.48, 10.56, 7.74], [11.27, 6.21, 6.5], [7.0, 9.93, 12.85], [9.75, 12.97, 0.06], [4.18, 12.34, 2.05], [12.75, 12.91, 5.04], [3.21, 0.63, 8.09], [12.04, 9.56, 1.58], [6.28, 4.34, 1.48], [11.87, 1.11, 7.59], [10.41, 5.7, 1.19], [4.97, 2.53, 4.76], [8.13, 6.09, 12.88], [0.61, 0.93, 4.88], [2.12, 2.77, 1.57], [13.13, 14.75, 13.79], [9.39, 2.7, 7.26]], "Se": [[10.31, 13.61, 7.69], [2.31, 5.83, 11.84], [9.77, 11.97, 11.75], [8.58, 3.04, 1.79], [12.85, 11.17, 14.37], [11.48, 1.51, 0.49], [5.74, 1.1, 7.9], [0.17, 1.27, 2.36], [9.89, 4.34, 5.32], [13.91, 4.48, 11.64], [12.4, 0.88, 5.04], [12.46, 13.08, 2.37], [5.47, 9.0, 7.71], [5.16, 1.84, 2.34], [6.42, 13.64, 2.63], [5.49, 7.72, 12.59], [2.65, 9.07, 10.23], [6.55, 12.62, 6.99], [14.31, 2.95, 8.19], [3.15, 13.61, 0.13], [12.76, 4.45, 1.91], [6.06, 9.97, 4.0], [10.87, 7.33, 3.49], [13.84, 8.03, 12.2], [2.68, 10.75, 6.43], [0.44, 1.52, 13.71], [3.04, 7.75, 5.02], [0.54, 13.11, 4.61], [10.3, 4.5, 13.3], [11.24, 5.15, 8.93], [0.15, 6.76, 8.65], [8.52, 8.76, 10.41], [9.42, 12.12, 4.45], [3.3, 12.97, 8.93], [1.68, 9.7, 14.47], [7.37, 13.82, 14.13]], "Te": [[13.87, 9.69, 5.38], [3.51, 0.02, 5.26], [12.02, 9.91, 9.24], [0.8, 5.18, 0.84], [5.92, 11.85, 10.93], [3.42, 6.26, 0.86], [5.07, 10.15, 0.39], [13.82, 5.39, 5.58], [12.25, 1.0, 11.27], [11.25, 7.85, 14.24], [4.59, 5.64, 8.79], [8.21, 1.2, 5.12], [2.36, 3.93, 4.21], [4.09, 1.31, 11.64], [8.5, 0.88, 10.65], [6.38, 3.88, 13.11], [8.83, 10.49, 1.09], [9.07, 9.12, 6.47], [7.58, 7.02, 0.76], [7.3, 5.47, 8.84], [0.48, 11.92, 11.37], [14.31, 13.31, 7.91], [14.54, 8.14, 2.02], [6.17, 5.58, 4.18]]}}, "density": {"method": "The volume that VASP's r²SCAN+rVV10 gave after the learned potential's quench.", "known_error": "It was about 4% under the measured density in 32 chalcogenide glasses and films.", "g_per_cm3": 5.06}, "thermal_conductivity": {"method": "Calculated by the harmonic theory of Allen and Feldman, in r²SCAN+rVV10 without spin, by our plane-wave PAW DFT code. That relaxed the cell's atoms again at its volume, to 0.003 eV/Å, and found its force constants by perturbation theory, at 300 eV and Γ. They were interpolated to 4×4×4 wavevectors, with the long-ranged forces of the Born charges. A mode's diffusivity sums its couplings to the others by the heat flux, and we gave that sum's delta function a Gaussian's standard deviation of 0.33 meV, which is four spacings of the lower half of the modes. The modes have Bose–Einstein statistics, and the structure is frozen at every temperature. Anharmonicity, the long free paths of sound waves, any electrons' heat and a film's interfaces are left out.", "known_error": "It usually reads low, and it failed its check on changes. For about 35 chalcogenide glasses and films at room temperature, it gave a median of about 0.75 of the measured value, and 0.6 to 1.15 for eight in ten. Most bulk selenides read about 0.7, as did Ge₂Sb₂Te₅, the best-measured film, while one laboratory's films and two Te-rich glasses mostly read high. It followed the changes among bulk Ge–Ga–Se glasses, but among like tellurides it did worse than assuming none. Other temperatures are unchecked, and many such glasses soften or crystallise below 600 K.", "cautions": ["Some of these results are doubtful; see the notes after them."], "at_300_k_w_per_m_k": 0.14, "along_x_y_and_z_at_300_k_w_per_m_k": [0.143, 0.133, 0.143], "by_temperature_w_per_m_k": {"100 K": 0.129, "150 K": 0.135, "200 K": 0.138, "250 K": 0.139, "300 K": 0.14, "400 K": 0.14, "500 K": 0.141, "600 K": 0.141}, "notes_on_the_results": {"cautions": ["In this cell, some interpolated modes away from Γ are imaginary, and are left out."]}}, "dielectric_response": {"method": "Perturbation theory in r²SCAN+rVV10 by our DFT code, on one shifted k-point, with the ions' part from the harmonic modes at Γ. One soft mode can dominate that part in a cell.", "known_error": "These weren't checked against measurements, and defect levels in a quenched cell's gap can inflate them. In 99 chalcogenide cells the electronic constant was a median 6% above that of a method in VASP, and the static one 9%. In this cell, the program warned that the k-points may be too few for this response.", "electronic_dielectric_constant": 11.4, "static_dielectric_constant": 25.8, "mean_born_charges_e": {"Ge": 2.46, "Sb": 2.93, "Se": -1.91, "Te": -1.4}}, "run_times": ["r²SCAN+rVV10 relaxation, perturbation theory with a field and Allen–Feldman sums in our DFT code (97 atoms): 978 s on 16 vCPUs (AMD EPYC)."]}